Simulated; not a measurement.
{"formula": "In4Te3", "space_group": "Pnnm", "property": "the gap and the moments in HISS, a hybrid with two range separations", "method": {"name": "a middle-range hybrid, starting from the crystal as relaxed in r²SCAN+rVV10", "program": "dft", "run_in": "HISS", "in_general": "HISS has exact exchange only at middle range (Lucero et al., 2012). Spin–orbit coupling and zero-point motion are left out. Allowing for those, in our tests it usually beat HSE06 in main-group semiconductors above 1.5 eV (tetrahedral ones mostly within 0.3), copper and silver halides, and wide-gap ionic crystals, though there it stays too narrow. Narrower gaps were too wide, and transition-metal oxides' by up to 3 eV. The DFT code gives the levels and the moments, and our own scripts find the band edges among them.", "caveats": ["Spin–orbit coupling, which is left out, may narrow this gap. In our tests on 257 tellurides, pooled over methods from PBE and r²SCAN to hybrids and G₀W₀, it took 0.2 eV off the gap in the median, and up to 0.6.", "The authors of HISS fitted its three parameters partly to the band gaps of a small set of solids, and this crystal may have been among them."]}, "notes": ["The DFT code calculated the crystal as relaxed in r²SCAN+rVV10, with no atom moved, in HISS, which has exact exchange only at middle range, on PBE: at most 36%, where two electrons are 0.8 Å apart, and none where they meet or are far apart."], "structure": {"cell": {"a": 12.838, "b": 15.713, "c": 4.454}, "sites": [["In", "4g", 0.0257, 0.1852, 0], ["In", "4g", 0.1063, 0.4292, 0], ["In", "4g", 0.1456, 0.0375, 0], ["In", "4g", 0.1554, 0.7145, 0], ["Te", "4g", 0.3525, 0.4241, 0], ["Te", "4g", 0.3598, 0.0961, 0], ["Te", "4g", 0.3628, 0.7758, 0]], "relaxed_in": "r²SCAN+rVV10", "starting_structure": "a measured one from the Crystallography Open Database"}, "values": {"band_gap_by_HISS_in_eV": 0.61, "excess_of_the_least_direct_gap_over_the_band_gap_by_HISS_in_eV": 0}, "notes_on_the_results": {"notes": ["Band gap (HISS): 0.61 eV, direct, at Γ. Spin–orbit coupling, which is left out, may narrow this gap. In our tests on 257 tellurides, pooled over methods from PBE and r²SCAN to hybrids and G₀W₀, it took 0.2 eV off the gap in the median, and up to 0.6. r²SCAN+rVV10's own gap is 0.33 eV, and direct."]}, "run_times": {"this_calculation": ["HISS single point with band energies (28 atoms, 10 k-points, bands at 5 k-points): 6.0 min on 32 vCPUs (Intel Xeon)."]}}